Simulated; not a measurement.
{"formula": "La3Pd2Sb4", "space_group": "C2/m", "property": "electric field gradients and quadrupole couplings", "method": {"name": "r²SCAN+rVV10", "program": "our DFT code", "known_error": "In our tests on 74 crystals, 83 quadrupole couplings of various elements lay typically 10% from the measured ones, and within 25% four times in five, though small ones can be far off."}, "notes": ["The gradients are for atoms at rest. Vzz is the tensor's principal value of largest size. A coupling is the size of eQVzz/h, for the isotope's tabulated quadrupole moment Q (Stone, IAEA, INDC(NDS)-0833, 2021). A site's number counts its element's sites in the structure's order.", "Spin–orbit coupling is left out, which can move the gradients at and beside Sb. In our tests it moved some heavy elements' by next to nothing, and Bi's in Bi₂Se₃ by over half.", "The gradient at Pd is what is left of large parts that cancel. In our repeats of gradients over 0.3 × 10²¹ V/m² that passed our other checks, our DFT code's and VASP's sizes differed by over a quarter at 3 of 36 sites of Pd and 12 of 55 of Pt."], "caution": "Some of these results are doubtful; see the notes after them.", "values": {"sites": {"La1": {"Vzz_1e21_V_per_m2": 12.2, "asymmetry": 0.27, "isotope": "139La", "quadrupole_coupling_size_MHz": 60.7, "highest_NQR_line_MHz": 12.9}, "La2": {"Vzz_1e21_V_per_m2": 3.94, "asymmetry": 0.36, "isotope": "139La", "quadrupole_coupling_size_MHz": 19.6, "highest_NQR_line_MHz": 4.15}, "Pd": {"Vzz_1e21_V_per_m2": 3.03, "asymmetry": 0.12, "isotope": "105Pd", "quadrupole_coupling_size_MHz": 48.3, "highest_NQR_line_MHz": 14.5}, "Sb1": {"Vzz_1e21_V_per_m2": 25.6, "asymmetry": 0.15, "Vzz_axis": "at 68° to its shortest bond (to Pd)", "isotope": "121Sb", "quadrupole_coupling_size_MHz": 337, "highest_NQR_line_MHz": 100}, "Sb2": {"Vzz_1e21_V_per_m2": 27.1, "asymmetry": 0.08, "Vzz_axis": "at 21° to its shortest bond (to Pd)", "isotope": "121Sb", "quadrupole_coupling_size_MHz": 356, "highest_NQR_line_MHz": 107}}}, "structure": {"cell": {"a": 11.702, "b": 4.697, "c": 9.246, "beta": 108.64}, "sites": [["La", "2a", 0, 0, 0], ["La", "4i", 0.3665, 0, 0.2923], ["Pd", "4i", 0.3118, 0, 0.5971], ["Sb", "4i", 0.0797, 0, 0.3992], ["Sb", "4i", 0.3036, 0, 0.8925]], "relaxed_in": "r²SCAN+rVV10", "starting_structure": "a calculated one from the Alexandria database"}, "ground_state": {"method": "r²SCAN+rVV10", "program": "our DFT code", "energy_above_hull_meV_per_atom": 99, "magnetic_order": "none"}, "notes_on_the_results": {"notes": ["By Löwdin's projections, Sb1's p orbital along the axis of Vzz holds 1.01 electrons, and the two across it 1.27 each on average; Sb2's p orbital along the axis of Vzz holds 1.11 electrons, and the two across it 1.28 each on average. These counts move charge from anions to cations, so they compare only between sites with like neighbours, and to about 0.03 electron. In our tests such counts followed large changes of a gradient, but not always those of about 10%.", "At La1, La2 and Pd, a coarser mesh of k-points may change the gradient by up to a quarter, or by 0.04 × 10²¹ V/m² where it is small."]}, "run_times": {"this_property": ["Our DFT code, r²SCAN+rVV10 single point with electric field gradients, 2 runs (9 atoms): 31 s (810 k-points) and 47 s (1,728 k-points) on 16 vCPUs (AMD EPYC).", "Our DFT code, r²SCAN+rVV10 single point (9 atoms, 450 k-points): 25 s on 16 vCPUs (AMD EPYC).", "Together these used 27 vCPU-minutes."]}}